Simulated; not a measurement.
{"formula": "RbPuGeSe4", "space_group": "P-1", "property": "magnetic ground state among collinear orders", "method": {"name": "r²SCAN+rVV10", "program": "dft", "known_error": "On compounds of Ce, Yb and the actinides in our tests, it told rightly whether a magnet has a net moment or is an antiferromagnet in 29 of 41, and gave moments to 30 of 43 that have no magnetic order."}, "notes": ["The moments are spins alone, and a site's is that within a sphere whose radius is about 0.4 of its atom's shortest bond.", "A label such as Se2 counts that element's sites, in the structure's order.", "The values with spin–orbit coupling rest on a further run, with no atom moved and the spins started along c. All the others leave it out. A small change in an actinide's spin doesn't show that the coupling matters little.", "A partly filled 5f shell has several states in r²SCAN, and a calculation can end in one that is up to 0.1 eV per atom above the lowest, with another gap and another ranking of the magnetic orders. An order of the 5f electrons can distort a crystal far more here than it really does: in our tests it strained a cubic one by 3.5%.", "The moments on plutonium are the spins alone, without the orbital moment, which opposes the spin and is usually as large or larger. The real moments on plutonium, and their order, may be quite different, or they may vanish. With five 5f electrons plutonium's real moment is about 1 μB at most, and with six it is zero, so a larger spin here doesn't mean a larger real moment.", "r²SCAN puts the filled 5f levels of plutonium too high and the empty ones too low, so the real gap may be much wider than r²SCAN's.", "With spin–orbit coupling a gap in r²SCAN+rVV10 is usually too narrow, so it needn't be nearer the real one than the gap without."], "caution": "Some of these results are doubtful; see the notes after them.", "structure": {"cell": {"a": 6.836, "b": 7.003, "c": 9.225, "alpha": 89.23, "beta": 71.4, "gamma": 84.14}, "sites": [["Rb", "2i", 0.2502, 0.2467, 0.4419], ["Pu", "2i", 0.2363, 0.2067, 0.9473], ["Ge", "2i", 0.2181, 0.7485, 0.177], ["Se", "2i", 0.004, 0.5004, 0.2024], ["Se", "2i", 0.0283, 0.9793, 0.7729], ["Se", "2i", 0.423, 0.7304, 0.3366], ["Se", "2i", 0.4259, 0.7742, 0.9198]], "relaxed_in": "r²SCAN+rVV10", "starting_structure": "a calculated one from the Alexandria database"}, "values": {"magnetic_order": "ferromagnetic", "kind_of_order_is_decided_in_this_method": false, "net_moment_μB_per_formula_unit": 5.0, "magnetisation_T": 0.28, "site_moments_μB": {"Pu": 4.86, "Se2": -0.04}, "with_spin_orbit": {"sizes_of_spin_moments_μB": {"Pu": 4.68}, "net_spin_moment_μB_per_formula_unit": 4.85}, "without_it_on_the_same_k_points": {"sizes_of_spin_moments_μB": {"Pu": 4.86}, "net_spin_moment_μB_per_formula_unit": 5.0}, "list_of_orders_from_another_structure_or_filling": [{"order": "spins opposed in half of the Pu–Pu pairs at 4.60 Å, half at 5.31 Å, none at 6.79 Å, all at 6.91 Å and half at 8.59 Å", "energy_meV_per_magnetic_atom": -46}, {"order": "spins opposed in half of the Pu–Pu pairs at 4.60 Å, half at 5.31 Å, all at 6.79 Å, all at 6.91 Å and half at 8.59 Å", "energy_meV_per_magnetic_atom": -43}, {"order": "parallel spins", "energy_meV_per_magnetic_atom": 0}, {"order": "spins opposed in none of the Pu–Pu pairs at 4.60 Å, none at 5.31 Å, none at 6.79 Å, none at 6.91 Å and all at 8.59 Å", "energy_meV_per_magnetic_atom": 0.1}]}, "ground_state": {"method": "r²SCAN+rVV10", "program": "dft", "energy_above_hull_meV_per_atom": 0}, "notes_on_the_results": {"notes": ["By their coarse meshes of k-points, the list's energies can be several meV off.", "The crystal's relaxation began in space group P2_1/m with 14 atoms in the primitive cell, and didn't keep that symmetry.", "The magnetic order is undecided, since an order that lay near or below parallel spins in rougher runs has no final run on this structure. The values are for the lowest that has one.", "This is the lowest state found from ten collinear starts. The list's distances and energies, per Pu, are from rougher runs with fewer k-points, on the structure to which parallel spins first relaxed. With the two compared states relaxed and with the full k-points, the best other state lies 5.2 meV per Pu higher. The list leaves out further states, from +0.7 up.", "Parallel spins gain 124 meV per Pu by a distortion that changes the crystal's symmetry, to which an opposed order led. Much of that gain may come from another filling of the f orbitals, and not from the atoms' moves.", "Another order, which lay 43 meV per Pu below parallel spins in the rougher runs, has no final run on this state's structure. So their lead may be smaller.", "The list is from before parallel spins gained 124 meV per Pu, so its differences hold much of that gain, and aren't couplings of the spins."]}}